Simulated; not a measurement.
{"formula": "C6H12N2O3", "space_group": "P-1", "property": "spin–orbit splittings at the band edges", "method": {"name": "r²SCAN with spin–orbit coupling", "program": "dft", "known_error": "In our tests on 11 semiconductors with no atom heavier than tellurium, r²SCAN's split-off energies were typically 5% under the measured ones (in Carrier and Wei, arXiv:cond-mat/0403409), while its gaps are usually too narrow, and its spin splittings have had only one test against measurement (Sakano et al., arXiv:1205.3005)."}, "notes": ["The bands, and so the gap, were made self-consistent with spin–orbit coupling, with no atom moved.", "The crystal has an inversion, which with time reversal keeps every level twofold, so no band's spins are split.", "Coordinates of k are in the reciprocal axes of the conventional cell.", "The remaining notes are on the crystal's structure and ground state.", "In a crystal of molecules, the gap in r²SCAN+rVV10 was typically 35 to 45% narrower than by G₀W₀ in our tests."], "values": {"r²SCAN_gap_without_the_coupling_eV": 5.03, "r²SCAN_gap_with_the_coupling_eV": 5.03, "valence_top_at": "Γ", "conduction_bottom_at": "near k = (0.33, 0.17, 0)", "valence_spin_splitting_meV": 0, "valence_spin_splitting_coefficient_α_eV_Å": 0, "conduction_spin_splitting_meV": 0, "conduction_spin_splitting_coefficient_α_eV_Å": 0}, "structure": {"cell": {"a": 6.855, "b": 7.277, "c": 8.873, "alpha": 98.18, "beta": 104, "gamma": 116.31}, "sites": [["C", "2i", 0.0436, 0.3199, 0.1518], ["C", "2i", 0.1487, 0.3376, 0.0163], ["C", "2i", 0.1658, 0.2344, 0.268], ["C", "2i", 0.2915, 0.2288, 0.0437], ["C", "2i", 0.3324, 0.7383, 0.6313], ["C", "2i", 0.4321, 0.0854, 0.249], ["H", "2i", 0.0205, 0.2617, 0.8941], ["H", "2i", 0.0363, 0.6898, 0.4749], ["H", "2i", 0.0439, 0.0972, 0.2969], ["H", "2i", 0.0733, 0.474, 0.2162], ["H", "2i", 0.1428, 0.7902, 0.8967], ["H", "2i", 0.2566, 0.9633, 0.5655], ["H", "2i", 0.2645, 0.5026, 0.0217], ["H", "2i", 0.2889, 0.3577, 0.3814], ["H", "2i", 0.3673, 0.365, 0.6485], ["H", "2i", 0.3457, 0.9683, 0.3091], ["H", "2i", 0.396, 0.2423, 0.7726], ["H", "2i", 0.4633, 0.0039, 0.1517], ["O", "2i", 0.2665, 0.5472, 0.6226], ["O", "2i", 0.4001, 0.2503, 0.6637], ["O", "2i", 0.3983, 0.1978, 0.9579], ["N", "2i", 0.2035, 0.8034, 0.5424], ["N", "2i", 0.2884, 0.1686, 0.1797]], "relaxed_in": "r²SCAN+rVV10", "starting_structure": "a measured one from the Crystallography Open Database"}, "ground_state": {"method": "r²SCAN+rVV10", "program": "dft", "energy_above_hull_meV_per_atom": 101, "magnetic_order": "none"}, "notes_on_the_results": {"notes": ["Without the coupling, neither edge is a threefold level that lies clear of the other bands, so no split-off energy is given.", "The remaining notes are on the crystal's structure and ground state.", "Its volume ends 6% smaller than in the measured structure from which it began. The calculation leaves out thermal and zero-point expansion."]}, "run_times": {"this_property": ["r²SCAN single point, 2 runs (46 atoms): 7 s (36 k-points) and 20 s (120 k-points) on 16 vCPUs (Intel Xeon).", "r²SCAN single point with band energies, 3 runs (46 atoms, 36 k-points): from 7 s (bands at 60 k-points) to 21 s (bands at 125 k-points) on 16 vCPUs, summing to 37 s.", "r²SCAN+SOC single point with band energies (46 atoms, 36 k-points, with a search for the band edges over many further k-points): 26 s on 16 vCPUs (Intel Xeon).", "Together these used 24 vCPU-minutes."]}}